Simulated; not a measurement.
{"formula": "LiMnH4P4O14", "space_group": "P-1", "property": "Bader charges", "method": {"name": "r²SCAN+U+rVV10 (U = 1.7 eV on Mn), with Bader's analysis of the density", "program": "our DFT code", "known_error": "In our tests on over 100 crystals, our DFT code's and VASP's mean charges of an element differed by 0.01 e in the median, and by about 0.3 e at most, in perchlorates, where our DFT code's match a calculation with all the electrons."}, "notes": ["Sites are numbered by element in the order of the structure's list, and are given only where an element's atoms differ by 0.05 e or more.", "A Bader charge is not an oxidation state: in a salt it's usually smaller, and in an alloy it also counts how the atoms share the space.", "Our own script averages the atoms' charges, and gives any maximum of the density on a bond between two like atoms of a non-metal or metalloid to those atoms.", "The remaining notes are on the crystal's structure and ground state.", "In our tests on oxides, the gap in r²SCAN with a U missed measured ones by 0.5 eV on average, and was about as often too wide as too narrow.", "r²SCAN+U+rVV10 can choose the wrong magnetic order, or give one to a crystal that really has none."], "caution": "The crystal's structure or ground state is in some doubt; see the notes after the results.", "structure": {"cell": {"a": 5.317, "b": 6.747, "c": 7.509, "alpha": 85.64, "beta": 100.93, "gamma": 109.61}, "sites": [["Li", "1a", 0, 0, 0], ["Mn", "1e", 0.5, 0.5, 0], ["H", "2i", 0.1361, 0.1846, 0.4482], ["H", "2i", 0.3844, 0.0594, 0.3296], ["P", "2i", 0.0344, 0.6572, 0.7743], ["P", "2i", 0.4126, 0.7522, 0.3134], ["O", "2i", 0.0521, 0.819, 0.6152], ["O", "2i", 0.1056, 0.2993, 0.0833], ["O", "2i", 0.1351, 0.5654, 0.3137], ["O", "2i", 0.3203, 0.6573, 0.8381], ["O", "2i", 0.3135, 0.9422, 0.2398], ["O", "2i", 0.4367, 0.2157, 0.4963], ["O", "2i", 0.4315, 0.295, 0.8179]], "relaxed_in": "r²SCAN+U+rVV10 (U = 1.7 eV on Mn)", "starting_structure": "a calculated one from the Materials Project"}, "values": {"mean_charges_e": {"Li": 0.93, "Mn": 1.98, "H": 0.68, "P": 3.89, "O": -1.51}, "charges_of_unlike_sites_e": {"O1": -1.47, "O2": -1.57, "O3": -1.61, "O4": -1.47, "O5": -1.48, "O6": -1.52, "O7": -1.48}, "mean_basin_volumes_Å3": {"Li": 4.0, "Mn": 7.8, "H": 1.2, "P": 2.8, "O": 15.8}}, "ground_state": {"method": "r²SCAN+U+rVV10", "program": "our DFT code", "energy_above_hull_meV_per_atom": 13, "magnetic_order": "antiferromagnetic"}, "notes_on_the_results": {"notes": ["The remaining notes are on the crystal's structure and ground state.", "The crystal's relaxation moved far from the starting structure."]}, "run_times": {"this_property": ["Our DFT code, r²SCAN+U+rVV10 single point with Bader charges (48 atoms, 96 k-points, spin-polarised): 2.0 min on 16 vCPUs (Intel Xeon)."]}}